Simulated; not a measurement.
{"title": "Diffusion of Cu through IrAl, by Ir vacancies", "series": ["Cu in intermetallic compounds, on a host atom's site", "Guests in IrAl, on the Ir site"], "method": "Plane-wave PAW DFT in our DFT code, in a neutral periodic cell of the ideal crystal, of fixed size, at 0 K, with no zero-point energy or spin–orbit coupling. The learned potential PET-OMat-S 1.0 proposed starting structures, and gives none of the values. r²SCAN relaxed them with quicker settings: a 2×2×2 k-mesh, a smearing of 0.2 eV, coarser grids, larger cores for a host's late metals, and plane waves that fade out around 390 eV. r²SCAN's energies are single points at those structures, on a 5×5×5 mesh (interpolated from a coarser one) with that cutoff at 570 eV and a search for lower electronic and magnetic states, and are extrapolated from a smearing of 0.1 eV to none. PBEsol, RPBE and optB86b-vdW gave single points on the coarse mesh, with spin only where r²SCAN has moments and with those structures stretched to each one's own lattice, and take r²SCAN's correction for the mesh.", "search": "The potential found 6 forms and tried 28 paths between them. r²SCAN then made 7 relaxations, screened the saddles that could matter by single points, and made 4 climbing-image elastic bands, from bent starts. No saddle's vibrations were calculated. The search allows one vacancy, within 5.4 Å of the guest, and at most one host atom on a wrong site, so it leaves out clusters of vacancies. This is diffusion through the perfect lattice, while in a real film grain boundaries are often much faster.", "definitions": "The migration barrier is the highest saddle of the lowest path found on which the guest can travel without end, over the defect's lowest form. The pair has to travel as a whole, so the vacancy must also get round the guest, or leave it and come back. A binding energy is positive where the two attract. The activation energies are the highest saddle over the lone guest on its site, with and without the cost of making the vacancy, and hold at low temperature while few guests are paired. But where a vacancy costs less than the binding energy, most guests on these sites are paired in equilibrium, so the one with equilibrium vacancies counts from the pair, and equals the migration barrier. Clusters aren't allowed for. A guest that prefers another sort of site has to pay that difference too. A removed host atom joins its own pure element (face-centred cubic Ir; face-centred cubic Al), so energies for different sites aren't for one equilibrium. A relaxation volume is by how much the defect would swell a free crystal, and directions are on the conventional cell's three axes.", "known_errors": "Against measurements, the main method's activation energies with equilibrium vacancies, taken at a pure element's chemical potential or midway between the two and not at these records' narrower limits, were 51% off on average (2.25 eV, and at worst 101% too high, for Mo in MoSi₂) for 10 cases in TiC, ZrC, NbC, NiAl, MoSi₂, TiSi₂, CoSi₂ and TiN, and 9 were too high. That misses our mark for the values. The other functionals erred alike. The cell's size and the search's limits explain a part. The rest, which wasn't tested, is probably that real samples are off stoichiometry, and diffuse by clusters of defects or along boundaries. So diffusion in a real film may be many decades faster. The barrier wasn't checked apart from the other terms. In tests, a final mesh 1.6 times as dense moved 9 barriers by 0.01 eV on average (0.4% of their size, and 0.03 eV at most), and 21 vacancies' formation energies by 0.03 eV on average (1.4% of their size, and 0.13 eV at most). Cells of twice the size moved 14 barriers by 0.09 eV on average (3.0% of their size, and 0.39 eV at most), and 12 vacancies' formation energies by 0.07 eV on average (2.3% of their size, and 0.29 eV at most). VASP in our DFT code's place moved 7 barriers by 0.01 eV on average (0.3% of their size, and 0.02 eV at most), and 4 vacancies' formation energies by 0.01 eV on average (0.3% of their size, and 0.02 eV at most). The search can miss a lower path or form. Of 53 routes that a test searched again, twice as hard and with other potentials, 4 ended with a saddle or a resting form over 0.1 eV lower, and 2 with one that much higher, by up to 23% of the barrier. Binding energies are less sure in proportion. The denser mesh moved 7 of them by 0.03 eV on average (9% of their size, and 0.06 eV at most), and the larger cells moved 10 by 0.04 eV (10%, and 0.14 eV at most).", "doubts": ["Some of these results are doubtful; see the notes after them."], "host": {"name": "IrAl", "structure": "CsCl type", "space_group": "Pm-3m (221)", "r²SCAN lattice constants, Å": [2.994, 2.994, 2.994], "r²SCAN bulk modulus, GPa": 250, "supercell": "108 sites, at least 12.7 Å from their images", "formation energy, eV per atom": {"r²SCAN": -1.04, "PBEsol": -0.93, "RPBE": -0.92, "optB86b-vdW": -0.93}, "r²SCAN mean Bader charges, e": {"Ir": -2.33, "Al": 2.33}}, "values": {"migration barrier, eV": {"r²SCAN": 4.67, "PBEsol": 4.43, "RPBE": 4.12, "optB86b-vdW": 4.21}, "vacancy's formation energy, eV": {"against pure Ir": {"r²SCAN": 0.61, "PBEsol": 0.62, "RPBE": 0.56, "optB86b-vdW": 0.57}}, "binding energy of the lowest pair, eV": {"r²SCAN": -0.2, "PBEsol": -0.14, "RPBE": -0.11, "optB86b-vdW": -0.11}, "activation energy at a fixed concentration of vacancies, eV": {"r²SCAN": 4.88, "PBEsol": 4.57, "RPBE": 4.23, "optB86b-vdW": 4.32}, "r²SCAN binding energy of a pair 5.19 Å apart, eV": -0.23, "the path's highest hop that moves the guest": {"in which": "the guest moves 2.12 Å and an atom of Al moves 2.11 Å", "its top over the lowest pair, eV": {"r²SCAN": 1.77, "PBEsol": 1.69, "RPBE": 1.6, "optB86b-vdW": 1.64}}, "directions": "That barrier is for travel in all three dimensions.", "agreement": "r²SCAN, PBEsol, RPBE and optB86b-vdW put the migration barrier from 4.12 to 4.67 eV, a spread of 12% of r²SCAN's value."}, "rates": {"about": "Each is log₁₀ of a rate in s⁻¹, as ν exp(−E/kT) with that functional's energy. ν is 3.6 THz, the frequency in a sine-shaped well of the limiting hop's r²SCAN height, length and mass. That leaves out the entropy and the number of equivalent hops, which can add two or more decades, and an error of 0.1 eV is 0.75 decades at 400 °C.", "one pair's passages over the highest saddle": {"100 °C": {"r²SCAN": -50.5, "PBEsol": -47.3, "RPBE": -43.1, "optB86b-vdW": -44.3}, "400 °C": {"r²SCAN": -22.4, "PBEsol": -20.6, "RPBE": -18.3, "optB86b-vdW": -19.0}, "800 °C": {"r²SCAN": -9.4, "PBEsol": -8.3, "RPBE": -6.8, "optB86b-vdW": -7.2}}}, "the lowest form, in r²SCAN": {"form": "The guest is on a site of Ir, 0.1 Å from its centre. Empty site: Ir (4.1 Å from the guest).", "guest's nearest atoms' distances, Å": {"Al": [2.54, 2.54, 2.54, 2.54, 2.54, 2.55, 2.61, 2.61], "Ir": [2.94, 2.95, 3.0, 3.0, 3.08, 3.08]}, "guest's Bader charge, e": -0.64, "guest's Bader volume, Å³": 14.1, "guest's moment, μB": 0.0, "relaxation volume, Å³": -6.2, "atoms around the guest (x y z from it, Å)": "Al 1.50 1.41 1.50; Al 1.50 -1.41 1.50; Al -1.53 1.47 1.40; Al -1.53 -1.47 1.40; Al 1.40 1.47 -1.53; Al 1.41 -1.47 -1.53; Al -1.53 1.46 -1.53; Al -1.53 -1.46 -1.53; Ir -0.10 0.00 2.94; Ir 2.94 0.00 -0.10; Ir -0.06 3.00 -0.06; Ir -0.06 -3.00 -0.06; Ir -3.08 0.00 -0.07; Ir -0.07 0.00 -3.08"}, "the highest saddle, in r²SCAN": {"on a hop in which": "an atom of Ir moves 3.04 Å", "that atom's nearest atoms' distances, Å": {"Al": [2.22, 2.35, 2.35, 2.57]}, "guest's nearest atoms' distances, Å": {"Al": [2.32, 2.34, 2.45, 2.45, 2.54, 2.69, 2.77, 2.77], "Ir": [2.72, 2.83, 2.84]}, "guest's Bader charge, e": -0.9, "guest's Bader volume, Å³": 14.5, "guest's moment, μB": 0.0, "relaxation volume, Å³": 0.9, "atoms around the guest (x y z from it, Å)": "Al -1.37 1.28 -1.37; Al 1.20 -1.59 1.21; Al 1.71 1.20 -1.29; Al -1.29 1.20 1.71; Al -1.29 -1.77 -1.29; Al 1.75 1.08 1.75; Ir 0.20 2.71 0.20; Al 1.64 -1.77 -1.35; Al -1.35 -1.77 1.65; Ir 0.19 -0.27 -2.81; Ir -2.82 -0.27 0.19; Ir 3.20 -0.33 0.17; Ir 0.16 -0.32 3.20; Ir 0.13 -3.40 0.14"}, "path": {"about": "Energies here are r²SCAN's with the quicker settings, over form A, which is the lowest with the final ones. These hops can be repeated without end, and each round advances the guest by 2.12 Å along [1 -1 0] on average.", "forms": {"A": {"energy, eV": 0.0, "form": "The guest is on a site of Ir, 0.1 Å from its centre. Empty site: Ir (4.1 Å from the guest)."}, "B": {"energy, eV": 0.03, "form": "The guest is on a site of Ir, 0.15 Å from its centre. Empty site: Ir (5.0 Å from the guest)."}, "C": {"energy, eV": 1.76, "form": "The guest is on a site of Al, 0.41 Å from its centre. Empty or shared site: Ir (2.2 Å from the guest). An atom of Al (2.4 Å from the guest) stands on a site of Ir."}}, "hops": [{"from": "A", "to": "B", "in which": "an atom of Ir moves 3.04 Å", "top, eV": 4.66}, {"from": "B", "to": "A", "in which": "an atom of Ir moves 3.04 Å", "top, eV": 4.66}, {"from": "A", "to": "C", "in which": "the guest moves 2.12 Å and an atom of Al moves 2.11 Å", "top, eV": 1.78}, {"from": "C", "to": "C", "in which": "an atom of Al moves 2.24 Å and an atom of Al moves 2.24 Å", "top, eV": 2.55}, {"from": "C", "to": "A", "in which": "the guest moves 2.12 Å and an atom of Al moves 2.11 Å", "top, eV": 1.78}]}, "notes_on_the_results": {"doubts": ["In r²SCAN this ideal crystal would gain by forming vacancies at any chemical potentials, so a real one probably differs from it, and nothing is given for an equilibrium.", "In r²SCAN the guest and a vacancy on the Ir sites still repel by 0.23 eV when 5.19 Å apart. If that comes from the cell's size, that site's solution, binding and activation energies are off by up to as much.", "A host atom's hop limits the path, and atoms can take wrong sites well under its top. Cycles with two host atoms on wrong sites weren't tried, so the barrier is an upper bound."]}, "run_times": ["r²SCAN relaxation of the perfect supercell, in our DFT code (108 atoms): 48 s on 16 vCPUs (AMD EPYC).", "r²SCAN single points at the full cutoff, on the fine mesh with a search for lower electronic states, and on the coarse mesh, in our DFT code, 7 runs (107 to 108 atoms): 36 to 45 s each on one H100.", "single points in PBEsol, RPBE, optB86b-vdW, in our DFT code, 4 runs (107 to 108 atoms): 11 to 28 s each on one H100.", "relaxations of a reference crystal or molecule in each functional, in our DFT code, 8 runs (1 to 2 atoms): 6 to 18 s each on 8 vCPUs (AMD EPYC).", "a search for forms and paths with the learned potential PET-OMat-S 1.0, which only proposes structures (107 atoms): 535 s on 8 vCPUs (AMD EPYC).", "a stretch of the search for the lowest path, which is many r²SCAN relaxations and elastic bands, in our DFT code (107 atoms): 75 s on one H100.", "a search for single sites' forms with the learned potential PET-OMat-S 1.0, which only proposes structures, 2 runs (107 to 108 atoms): 81 to 259 s each on 4 vCPUs (AMD EPYC, Intel Xeon).", "r²SCAN relaxations of one site, in our DFT code, 2 runs (107 to 108 atoms): 35 to 41 s each on 8 vCPUs (AMD EPYC)."]}